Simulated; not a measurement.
{"material": "amorphous Hf₀.₈Y₀.₂O₁.₃₈N₀.₃₅ on 4H-SiC", "family": "amorphous insulators on GaN and silicon carbide", "design": {"channel": "4H-SiC", "host": "Hf", "guest": "Y", "share": 0.2, "nitrogen": 0.2}, "what": "one cell of amorphous Hf₀.₈Y₀.₂O₁.₃₈N₀.₃₅", "formula": "Hf30Y7N13O51", "method": "Quenched from the melt with the learned potential PET-MAD, which also gave the vibrations, and relaxed with its cell in r²SCAN (our DFT code). The gap with vibrations is from one snapshot, so its difference from the gap at rest is noisy. A gap is at Γ. It passes over one filled level for every 20 anions, and up to as many empty ones that are spread over fewer than ten atoms. The optical permittivity is from r²SCAN in VASP.", "check_against_measurements": {"summary": "Barriers for holes were compared with 18 photoemission values from three groups, mostly of simple oxides on GaN. A change of insulator within one group's values was 0.63 eV off, against 1.03 eV for predicting no change, but among the metal oxides alone it was hardly better than predicting no change. Barriers for electrons failed the same check (1.6 eV off, no better than no change), and oxynitrides, the interface's own dipole and the other properties are unchecked.", "properties": {"barrier for holes": {"bar": "missed, with an error in a change of 0.63 eV, where 0.5 was allowed and predicting no change gives 1.03", "least_change_taken_as_resolved": "0.65 eV"}}, "failed": {"barrier for electrons": "an error in a change of 1.63 eV, against a bar of 0.50 and 1.60 for predicting no change"}}, "known_limit": "Against 12 measured cases on GaN and SiC, ten of this method's conduction edges were within about 0.8 eV, as often high as low. MgO's was about 3 eV too low, and that of an oxide of Al and Ti 1.5 eV too high. So a change in the barrier for electrons between insulators was no better than predicting none.", "caveats": ["By our own rule, a cell is partly crystallised if its cations' strongest Bragg peak is over half a perfect crystal's. Glassy ones have 0.15 to 0.4 of it, and some lie between.", "The hybrid's gaps of these glasses can miss those of real films by about 2 eV either way. Silica's is 9.9 eV against a measured 8.9 (Afanas'ev and Stesmans, 2000), and MgO's barriers on GaN are 2.3 eV for holes and 0.1 for electrons, against a measured 1.2 and 2.8 (Supardan and colleagues, 2019)."], "quench_ps": 13.8, "partly_crystallised": false, "density_g_cm3": 8.832, "optical_permittivity_zz": 4.822, "gap_ev": {"r2scan": 3.84, "hse06": 4.739, "dielectric_dependent_pbe0": 5.13, "dielectric_dependent_pbe0_with_vibrations": 4.888}, "cations": {"Hf": {"anions_around": 6.233, "median_bond_angstrom": 2.116}, "Y": {"anions_around": 7.571, "median_bond_angstrom": 2.397}}, "largest_force_left_ev_angstrom": 0.046, "structure_from_learned_potential": {"lattice_angstrom": [[10.956, 0.0, 0.0], [0.0, 10.956, 0.0], [0.0, 0.0, 10.956]], "sites_fractional": [["O", 0.0995, 0.0338, 0.4328], ["O", 0.6289, 0.884, 0.6527], ["O", 0.481, 0.1887, 0.0762], ["O", 0.5215, 0.7597, 0.3554], ["Hf", 0.6561, 0.8231, 0.4802], ["N", 0.6913, 0.2931, 0.9209], ["O", 0.0031, 0.6946, 0.0341], ["O", 0.8651, 0.6553, 0.5386], ["N", 0.5014, 0.2846, 0.569], ["Hf", 0.3354, 0.2142, 0.653], ["Hf", 0.3315, 0.4606, 0.7563], ["O", 0.7249, 0.4738, 0.3993], ["O", 0.6169, 0.9019, 0.8793], ["Hf", 0.6179, 0.4421, 0.5634], ["O", 0.4847, 0.4304, 0.9796], ["O", 0.7351, 0.2664, 0.5373], ["Hf", 0.2805, 0.9771, 0.504], ["O", 0.8346, 0.7359, 0.7696], ["O", 0.9781, 0.0116, 0.1284], ["O", 0.8884, 0.603, 0.2417], ["Hf", 0.1856, 0.5224, 0.5051], ["Y", 0.1133, 0.2408, 0.4608], ["O", 0.6861, 0.7688, 0.1117], ["Hf", 0.2765, 0.9072, 0.9832], ["O", 0.6275, 0.6498, 0.8982], ["Hf", 0.6044, 0.128, 0.5594], ["Hf", 0.851, 0.3458, 0.0101], ["Y", 0.5042, 0.0532, 0.2491], ["N", 0.1729, 0.5508, 0.1483], ["O", 0.7535, 0.4536, 0.6967], ["Y", 0.6144, 0.0979, 0.9475], ["N", 0.1081, 0.8426, 0.5838], ["O", 0.1335, 0.8886, 0.863], ["Hf", 0.7753, 0.2493, 0.3478], ["Hf", 0.3577, 0.7837, 0.2525], ["O", 0.59, 0.9927, 0.4292], ["Hf", 0.3494, 0.5037, 0.0858], ["Hf", 0.2103, 0.7653, 0.7243], ["Hf", 0.4175, 0.3277, 0.3959], ["Y", 0.6679, 0.6217, 0.2434], ["O", 0.4435, 0.6612, 0.1212], ["Hf", 0.062, 0.6868, 0.208], ["N", 0.19, 0.0678, 0.0302], ["O", 0.0593, 0.6324, 0.3964], ["Hf", 0.9045, 0.5182, 0.408], ["Hf", 0.4685, 0.9129, 0.7485], ["Hf", 0.0063, 0.0267, 0.9493], ["Hf", 0.5298, 0.7722, 0.9921], ["N", 0.3278, 0.2816, 0.8216], ["O", 0.0288, 0.3856, 0.0509], ["O", 0.4626, 0.4357, 0.2251], ["O", 0.9623, 0.3525, 0.3437], ["N", 0.2835, 0.6083, 0.639], ["O", 0.2938, 0.666, 0.3825], ["O", 0.782, 0.7971, 0.3556], ["O", 0.8589, 0.9149, 0.5711], ["N", 0.376, 0.7902, 0.8637], ["N", 0.3116, 0.9504, 0.3211], ["O", 0.0755, 0.6305, 0.783], ["O", 0.434, 0.8976, 0.1055], ["Hf", 0.6334, 0.4684, 0.8721], ["Hf", 0.782, 0.911, 0.7623], ["O", 0.1998, 0.8196, 0.1407], ["O", 0.3186, 0.1705, 0.4463], ["Hf", 0.5886, 0.3362, 0.1313], ["N", 0.2459, 0.3688, 0.5995], ["O", 0.9287, 0.1977, 0.9266], ["Y", 0.8147, 0.6997, 0.9706], ["O", 0.6954, 0.4936, 0.0824], ["O", 0.0168, 0.8512, 0.2968], ["O", 0.4083, 0.0384, 0.8886], ["O", 0.969, 0.1932, 0.5901], ["O", 0.4411, 0.0565, 0.6288], ["O", 0.4617, 0.4936, 0.465], ["O", 0.0115, 0.4766, 0.5697], ["O", 0.5131, 0.4796, 0.7285], ["O", 0.2737, 0.3276, 0.1006], ["O", 0.7738, 0.2913, 0.1686], ["O", 0.2571, 0.5249, 0.9139], ["Hf", 0.0231, 0.0193, 0.6152], ["Hf", 0.0742, 0.5453, 0.9582], ["O", 0.6915, 0.0997, 0.7283], ["N", 0.5766, 0.2422, 0.3187], ["O", 0.6585, 0.035, 0.1279], ["N", 0.887, 0.501, 0.8915], ["Hf", 0.3207, 0.1929, 0.9795], ["O", 0.8233, 0.0852, 0.3415], ["Hf", 0.9096, 0.5769, 0.7106], ["Hf", 0.9641, 0.7957, 0.4673], ["Y", 0.8342, 0.2423, 0.7302], ["Hf", 0.1308, 0.0055, 0.2399], ["N", 0.3646, 0.8359, 0.6057], ["O", 0.1284, 0.1885, 0.2574], ["O", 0.9303, 0.0295, 0.7698], ["O", 0.6041, 0.6563, 0.5532], ["Hf", 0.421, 0.6727, 0.5193], ["O", 0.8512, 0.9098, 0.9475], ["O", 0.1956, 0.086, 0.6452], ["Y", 0.8092, 0.9397, 0.2029], ["Hf", 0.1256, 0.3623, 0.2025], ["O", 0.2248, 0.4012, 0.361]]}, "structure_after_r2scan": {"lattice_angstrom": [[10.912, -0.076, 0.114], [-0.076, 11.193, 0.296], [0.114, 0.296, 10.748]], "sites_fractional": [["O", 0.0943, 0.0321, 0.4341], ["O", 0.6365, 0.8681, 0.6628], ["O", 0.4774, 0.1886, 0.0809], ["O", 0.5186, 0.773, 0.3553], ["Hf", 0.6627, 0.8279, 0.4821], ["N", 0.688, 0.2963, 0.9293], ["O", 0.0104, 0.6923, 0.0211], ["O", 0.8703, 0.6567, 0.5384], ["N", 0.4982, 0.2903, 0.5729], ["Hf", 0.3325, 0.2103, 0.6626], ["Hf", 0.3364, 0.4559, 0.7556], ["O", 0.7227, 0.4835, 0.3974], ["O", 0.6178, 0.9065, 0.8867], ["Hf", 0.6188, 0.443, 0.5626], ["O", 0.4844, 0.4315, 0.9749], ["O", 0.7355, 0.2744, 0.5337], ["Hf", 0.2783, 0.9769, 0.504], ["O", 0.8419, 0.725, 0.7889], ["O", 0.9702, 0.0348, 0.1289], ["O", 0.895, 0.6102, 0.2289], ["Hf", 0.1853, 0.5213, 0.5041], ["Y", 0.1179, 0.236, 0.4664], ["O", 0.6726, 0.7575, 0.1275], ["Hf", 0.28, 0.9137, 0.9749], ["O", 0.6305, 0.6505, 0.9044], ["Hf", 0.5982, 0.1399, 0.5455], ["Hf", 0.8632, 0.3265, 0.9977], ["Y", 0.5061, 0.0554, 0.2531], ["N", 0.1689, 0.5475, 0.1413], ["O", 0.754, 0.4539, 0.6968], ["Y", 0.6019, 0.1012, 0.9412], ["N", 0.1189, 0.8457, 0.5825], ["O", 0.1335, 0.9019, 0.8573], ["Hf", 0.7886, 0.2493, 0.3465], ["Hf", 0.3566, 0.7952, 0.2513], ["O", 0.5912, 0.9922, 0.4333], ["Hf", 0.3491, 0.5026, 0.0818], ["Hf", 0.2186, 0.7592, 0.7236], ["Hf", 0.415, 0.3329, 0.3965], ["Y", 0.6064, 0.5982, 0.2598], ["O", 0.4375, 0.6578, 0.1305], ["Hf", 0.0705, 0.691, 0.1969], ["N", 0.19, 0.064, 0.0391], ["O", 0.0606, 0.6384, 0.3915], ["Hf", 0.9016, 0.5278, 0.4022], ["Hf", 0.4749, 0.9155, 0.7427], ["Hf", 0.0039, 0.0207, 0.9483], ["Hf", 0.5352, 0.7705, 0.9983], ["N", 0.3202, 0.2818, 0.8281], ["O", 0.0382, 0.3744, 0.0417], ["O", 0.4662, 0.4326, 0.2231], ["O", 0.9613, 0.3627, 0.3451], ["N", 0.2834, 0.6043, 0.638], ["O", 0.2963, 0.6658, 0.3814], ["O", 0.7977, 0.814, 0.3634], ["O", 0.8669, 0.9023, 0.5807], ["N", 0.3757, 0.7946, 0.8626], ["N", 0.3067, 0.9566, 0.3169], ["O", 0.0765, 0.6256, 0.7776], ["O", 0.4391, 0.8988, 0.101], ["Hf", 0.6399, 0.4736, 0.8702], ["Hf", 0.7838, 0.8883, 0.7793], ["O", 0.211, 0.8098, 0.1294], ["O", 0.3202, 0.175, 0.4395], ["Hf", 0.5959, 0.3329, 0.1286], ["N", 0.2514, 0.3664, 0.5985], ["O", 0.9366, 0.1939, 0.9062], ["Y", 0.8108, 0.6641, 0.0146], ["O", 0.6811, 0.4997, 0.0975], ["O", 0.0251, 0.8544, 0.2833], ["O", 0.4059, 0.0441, 0.8801], ["O", 0.9615, 0.178, 0.5828], ["O", 0.4352, 0.0564, 0.6185], ["O", 0.4721, 0.5021, 0.451], ["O", 0.0097, 0.4761, 0.5695], ["O", 0.5174, 0.4851, 0.7255], ["O", 0.2742, 0.3307, 0.1091], ["O", 0.7828, 0.2971, 0.1652], ["O", 0.2607, 0.5263, 0.9088], ["Hf", 0.0204, 0.0079, 0.6211], ["Hf", 0.0763, 0.5425, 0.9568], ["O", 0.6721, 0.1047, 0.7208], ["N", 0.5818, 0.2407, 0.3253], ["O", 0.6586, 0.0391, 0.1239], ["N", 0.8816, 0.4955, 0.9011], ["Hf", 0.3144, 0.1986, 0.9941], ["O", 0.8218, 0.0879, 0.3396], ["Hf", 0.9085, 0.5763, 0.7139], ["Hf", 0.9716, 0.7984, 0.4614], ["Y", 0.8292, 0.2304, 0.7185], ["Hf", 0.125, 0.0198, 0.2375], ["N", 0.3702, 0.8341, 0.6031], ["O", 0.1199, 0.1956, 0.2614], ["O", 0.9143, 0.0222, 0.7741], ["O", 0.6079, 0.6584, 0.5451], ["Hf", 0.4236, 0.6763, 0.5185], ["O", 0.8566, 0.8978, 0.9703], ["O", 0.1904, 0.0908, 0.6409], ["Y", 0.8071, 0.9368, 0.1926], ["Hf", 0.1167, 0.3693, 0.2071], ["O", 0.2249, 0.4037, 0.3601]]}, "run_times": ["r²SCAN and HSE06 on the channel's crystal in our DFT code (8 atoms): 8 s on 16 vCPUs (Intel Xeon).", "melt, quench and vibrations of the glass with PET-MAD, 6 runs (101 atoms): 1,137 to 1,659 s each on 4 vCPUs (AMD EPYC, Intel Xeon).", "r²SCAN relaxation of the glass in our DFT code, 6 runs (101 atoms): 248 to 1,466 s each on 16 vCPUs (Intel Xeon).", "levels of the glass in our DFT code, once with HSE06 and twice with dielectric-dependent PBE0, 6 runs (101 atoms): 626 to 1,851 s each on 16 vCPUs (Intel Xeon).", "melt and quench of the insulator on the channel with PET-MAD, 10 runs (274 atoms): 930 to 1,544 s each on 16 vCPUs (AMD EPYC, Intel Xeon).", "r²SCAN relaxation of the stack in our DFT code, 10 runs (370 atoms): 264 to 999 s each on 16 vCPUs (Intel Xeon)."]}